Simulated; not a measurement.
{"formula": "InSnVF6", "space_group": "P1", "property": "dielectric response", "method": {"name": "r²SCAN+U+rVV10 (U = 1 eV on V) finite displacements for the vibrations and the Born charges, by forces and Berry phases, and HSE06 perturbation theory for the electronic permittivity, at 0 K, in its magnetic order", "program": "dft", "known_error": "In our tests of this method on magnetic insulators in which HSE06 gave a value, most of them with a U, the electronic permittivity was typically 5% from the measured one (12 crystals, whose mean errors reached 10%), and the static one typically 7% (15, many measured at room temperature, whose mean errors reached 21%), but no tested crystal was made of layers or chains."}, "notes": ["Perturbation theory here doesn't take r²SCAN with spin, so the electronic permittivity is HSE06's, on the same structure.", "The indices and the reflectance, at normal incidence, hold well below the gap and above the vibrations, and the polarisability is by Clausius and Mossotti's relation. A single permittivity is a mean over directions, and the single index and the reflectance follow from the mean electronic permittivity. The principal indices are listed lowest first, and the birefringence is their spread.", "Tensors have x along a and y in the plane of a and b, and a Born tensor is that of the atom at its site's listed position, with a row for each direction of the field. An element's sites are numbered in the structure's order.", "The listed frequencies are harmonic, at Γ and transverse, with each degenerate set given once. Stability away from Γ wasn't calculated.", "The static permittivity is for a cell that keeps its shape, so it leaves out any part from a piezoelectric strain.", "The values leave out spin–orbit coupling.", "The remaining notes are on the crystal's structure and ground state.", "In our tests on five chlorides and bromides, the gap in r²SCAN with a U was up to 1.5 eV too narrow. We have tested no fluoride, whose gap may be several eV too narrow.", "r²SCAN+U+rVV10 can choose the wrong magnetic order, or give one to a crystal that really has none."], "caution": "The crystal's structure or ground state is in some doubt; see the notes after the results.", "values": {"static_permittivity": 17.9, "electronic_permittivity": 3.22, "ionic_permittivity": 14.7, "refractive_index": 1.79, "principal_refractive_indices": [1.746, 1.781, 1.854], "birefringence": 0.109, "reflectance_below_the_gap": 0.081, "electronic_polarisability_Å3_per_formula_unit": 14.3, "static_permittivity_tensor": [[11.8, -0.4, 3.0], [-0.4, 18.1, 4.2], [3.0, 4.2, 23.7]], "electronic_permittivity_tensor": [[3.05, 0, -0.03], [0, 3.33, -0.13], [-0.03, -0.13, 3.27]], "born_charges_e": [{"site": "In", "mean": 2.0, "tensor": [[2.09, 0.01, 0.04], [-0.11, 1.87, -0.01], [0.08, -0.01, 2.04]]}, {"site": "Sn", "mean": 3.12, "tensor": [[2.51, -0.25, 0.1], [-0.08, 3.42, -0.06], [0.09, -0.07, 3.43]]}, {"site": "V", "mean": 3.53, "tensor": [[2.81, -0.22, -0.2], [-0.36, 3.85, -0.45], [-0.26, -0.41, 3.92]]}, {"site": "F1", "mean": -1.38, "tensor": [[-1.38, 0.68, -0.46], [0.91, -1.56, 0.39], [-0.6, 0.41, -1.2]]}, {"site": "F2", "mean": -1.51, "tensor": [[-1.2, 0.2, 0.54], [0.16, -1.63, 0.05], [0.76, -0.01, -1.69]]}, {"site": "F3", "mean": -1.45, "tensor": [[-1.03, -0.28, -0.42], [-0.49, -1.53, 0.15], [-0.42, 0.19, -1.78]]}, {"site": "F4", "mean": -1.41, "tensor": [[-1.22, 0.07, 0.36], [0.23, -1.65, -0.33], [0.35, -0.31, -1.37]]}, {"site": "F5", "mean": -1.49, "tensor": [[-1.19, -0.22, 0.05], [-0.16, -1.14, -0.14], [-0.03, -0.09, -2.13]]}, {"site": "F6", "mean": -1.41, "tensor": [[-1.38, 0.01, -0.02], [-0.09, -1.63, 0.4], [0.03, 0.3, -1.22]]}], "infrared_active_frequencies_cm-1": [61, 69, 71, 78, 97, 105, 123, 129, 159, 173, 198, 216, 235, 241, 260, 289, 302, 343, 376, 395, 443, 491, 495, 537], "permittivity_that_each_adds": [4.24, 2.62, 0.34, 0.82, 0.46, 1.76, 0.57, 0.5, 1.33, 0.07, 0.1, 0.24, 0.1, 0.08, 0.06, 0.07, 0.26, 0.13, 0.03, 0.06, 0.25, 0.25, 0.17, 0.17], "other_optical_frequencies_cm-1": [], "highest_polar_longitudinal_frequency_cm-1": 605}, "structure": {"cell": {"a": 4.821, "b": 5.713, "c": 5.623, "alpha": 114.36, "beta": 88.95, "gamma": 91.22}, "sites": [["In", "1a", 0, 0, 0], ["Sn", "1a", 0.4684, 0.331, 0.6518], ["V", "1a", 0.5683, 0.6702, 0.3449], ["F", "1a", 0.2888, 0.8154, 0.2246], ["F", "1a", 0.3854, 0.7736, 0.6814], ["F", "1a", 0.3785, 0.3293, 0.2545], ["F", "1a", 0.7585, 0.0163, 0.4694], ["F", "1a", 0.7595, 0.5447, 0.016], ["F", "1a", 0.808, 0.5083, 0.514]], "relaxed_in": "r²SCAN+U+rVV10 (U = 1 eV on V)", "starting_structure": "a calculated one from the Alexandria database"}, "ground_state": {"method": "r²SCAN+U+rVV10", "program": "dft", "energy_above_hull_meV_per_atom": 80, "magnetic_order": "ferromagnetic", "kind_of_order_is_decided_in_this_method": false}, "notes_on_the_results": {"notes": ["Light that passes straight through the layers has indices of 1.780 and 1.854, which differ by 0.074.", "For a field straight across the layers the static permittivity is 11.7. Of the 14.7 that the ions add to the mean permittivity, 4.24 comes from the vibration at 61 cm⁻¹ (kinetic energy 59% In and 24% F), 2.62 from that at 69 cm⁻¹ (66% In, 19% F and 11% Sn) and 1.76 from that at 105 cm⁻¹ (50% F, 30% In and 13% V). The polar vibrations' mean frequency, weighted by what each adds and taken over inverse squares, is 81 cm⁻¹.", "The lowest optical vibration's kinetic energy is 59% In and 24% F, and the highest one's 82% F and 17% V.", "For comparison, the crystal was relaxed again and calculated wholly in PBEsol, with a U of 2.4 eV on V, without dispersion forces. Its volume there is 6.7% larger. Its gap on the k-mesh is then 1.71 eV. That gives a mean electronic permittivity of 3.35 and a static one of 18.8, with the lowest vibration at 47 cm⁻¹. That relaxation, and any run in PBEsol with phonons or Berry phases, count in this record's times, but not in its values.", "The remaining notes are on the crystal's structure and ground state.", "The crystal's relaxation moved far from the starting structure.", "The magnetic order is undecided, since the lowest states are too close to rank with confidence.", "The gap depends on the order: in r²SCAN+U+rVV10 and on the same k-points, another state, with opposed spins and no net moment, has a gap that is 0.08 eV wider."]}, "run_times": {"this_property": ["r²SCAN+U+rVV10 finite-difference Γ-point phonons with their ground state (9 atoms, 120 k-points, spin-polarised): 5.1 min on 16 vCPUs (AMD EPYC).", "r²SCAN+U+rVV10 single point with Berry-phase polarisation, 55 runs (9 atoms, 150 k-points, spin-polarised): 10 to 37 s each on 16 vCPUs, summing to 18 min.", "HSE06 single point (9 atoms, 36 k-points, spin-polarised): 1.9 min on 16 vCPUs (AMD EPYC).", "HSE06 DFPT permittivity and Born charges with their ground state (9 atoms, 36 k-points, further k-points of its own for the field's response, spin-polarised): 4.3 min on 16 vCPUs (AMD EPYC).", "PBEsol+U single point, 4 runs (9 atoms, spin-polarised): from 11 s (36 k-points, light settings) to 16 s (64 k-points) on 4 vCPUs (AMD EPYC), summing to 53 s.", "PBEsol+U search for the lowest filling of the orbitals, 2 runs (9 atoms, 3×3×3 k-mesh, spin-polarised, light settings): 13 to 39 s each on 4 vCPUs (AMD EPYC).", "PBEsol+U relaxation, 3 runs (9 atoms, spin-polarised): from 11 s (64 k-points, 2 steps) to 24 s (64 k-points, 11 steps) on 16 vCPUs (AMD EPYC), summing to 55 s.", "PBEsol+U single point with band energies, 3 runs (9 atoms, 280 k-points, spin-polarised): from 16 s (bands at 15 k-points) to 25 s (bands at 205 k-points) on 16 vCPUs (AMD EPYC), summing to 60 s.", "PBEsol+U DFPT Γ-point phonons, permittivity and Born charges with their ground state (9 atoms, 120 k-points, further k-points of its own for the field's response, spin-polarised): 3.1 min on 16 vCPUs (Intel Xeon).", "Together these used 9.2 vCPU-hours."]}}